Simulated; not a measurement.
{"formula": "Sr2MgNpS5", "space_group": "Cmc2_1", "property": "Bader charges", "method": {"name": "r²SCAN, with Bader's analysis of the density", "program": "our DFT code", "known_error": "In our tests on over 100 crystals, our DFT code's and VASP's mean charges of an element differed by 0.01 e in the median, and by about 0.3 e at most, in perchlorates, where our DFT code's match a calculation with all the electrons."}, "notes": ["Sites are numbered by element in the order of the structure's list, and are given only where an element's atoms differ by 0.05 e or more.", "A Bader charge is not an oxidation state: in a salt it's usually smaller, and in an alloy it also counts how the atoms share the space.", "Our own script averages the atoms' charges, and gives any maximum of the density on a bond between two like atoms of a non-metal or metalloid to those atoms.", "The values leave out spin–orbit coupling.", "The remaining notes are on the crystal's structure and ground state.", "A partly filled 5f shell has several states in r²SCAN, and a calculation can end in one that is up to 0.1 eV per atom above the lowest, with another gap and another ranking of the magnetic orders.", "The ground state's moments on neptunium are the spins alone, without the orbital moments that spin–orbit coupling brings. The real moments on neptunium, and their order, may be quite different, or they may vanish.", "r²SCAN puts the filled 5f levels of neptunium too high and the empty ones too low, so the real gap may be much wider than r²SCAN's.", "With spin–orbit coupling a gap in r²SCAN is usually too narrow, so it needn't be nearer the real one than the gap without.", "r²SCAN can choose the wrong magnetic order, or give one to a crystal that really has none."], "caution": "The crystal's structure or ground state is in some doubt; see the notes after the results.", "structure": {"cell": {"a": 4.091, "b": 17.038, "c": 12.618}, "sites": [["Sr", "4a", 0, 0.1036, 0], ["Sr", "4a", 0, 0.1272, 0.3853], ["Mg", "4a", 0, 0.4782, 0.2259], ["Np", "4a", 0, 0.2131, 0.6746], ["S", "4a", 0, 0.0587, 0.6353], ["S", "4a", 0, 0.2809, 0.0307], ["S", "4a", 0, 0.3044, 0.314], ["S", "4a", 0, 0.3701, 0.6858], ["S", "4a", 0, 0.4971, 0.9114]], "relaxed_in": "r²SCAN", "starting_structure": "a calculated one from the Alexandria database"}, "values": {"mean_charges_e": {"Sr": 1.56, "Mg": 1.68, "Np": 2.04, "S": -1.37}, "charges_of_unlike_sites_e": {"S1": -1.42, "S2": -1.24, "S3": -1.25, "S4": -1.4, "S5": -1.52}, "mean_basin_volumes_Å3": {"Sr": 19.1, "Mg": 6.1, "Np": 19.2, "S": 31.3}}, "ground_state": {"method": "r²SCAN", "program": "our DFT code", "energy_above_hull_meV_per_atom": 31, "magnetic_order": "antiferromagnetic"}, "notes_on_the_results": {"notes": ["The remaining notes are on the crystal's structure and ground state.", "The ground state's band edges weren't searched for again with spin–orbit coupling, so its gap with that may be too wide."]}, "run_times": {"this_property": ["Our DFT code, r²SCAN single point with Bader charges (36 atoms, 48 k-points, spin-polarised): 24 min on 16 vCPUs (Intel Xeon)."]}}